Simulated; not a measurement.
{"formula": "La6AlSb2", "space_group": "P-62m", "property": "plasma frequency and Fermi velocity", "method": {"name": "r²SCAN+rVV10", "program": "The DFT code and BoltzTraP2 26.3.1", "known_error": "In our tests on 28 metals, its plasma frequencies missed the measured ones by 13% in the median and were mostly too high, most of all in the magnets Fe and FeSn, at 1.7 and 2.6 times the measured."}, "notes": ["BoltzTraP2 interpolated the bands from 80 irreducible k-points. The sums over the Fermi surface are at 300 K, without spin–orbit coupling. The plasma frequency is Drude's, unscreened. All electrons are taken to have one mean free path λ, which isn't calculated. Correlations that make electrons heavier are left out.", "These are the figures of the magnetic order that is given, and can change much with that order.", "The remaining notes are on the crystal's structure and ground state.", "r²SCAN+rVV10 can give a metal moments that are too large, or that the real one lacks, and can choose the wrong order."], "structure": {"cell": {"a": 8.663, "c": 4.62}, "sites": [["La", "3f", 0.4125, 0, 0], ["La", "3g", 0.7523, 0, 0.5], ["Al", "1a", 0, 0, 0], ["Sb", "2d", "1/3", "2/3", 0.5]], "relaxed_in": "r²SCAN+rVV10", "starting_structure": "a calculated one from the Alexandria database"}, "values": {"plasma_frequency_eV": 1.54, "rms_fermi_velocity_1e5_m_per_s": 2.38, "resistivity_times_mean_free_path_1e-16_ohm_m2": 57.4, "lowest_plasma_frequency_eV": 1.21, "highest_plasma_frequency_eV": 2.05, "resistivity_times_mean_free_path_along_best_axis_1e-16_ohm_m2": 35.9, "resistivity_times_mean_free_path_along_worst_axis_1e-16_ohm_m2": 81.7, "spin_polarisation_of_current_percent": 40}, "ground_state": {"method": "r²SCAN+rVV10", "program": "dft", "energy_above_hull_meV_per_atom": 22, "magnetic_order": "ferromagnetic"}, "notes_on_the_results": {"notes": ["The plasma frequency is 1.21 eV in the ab plane and 2.05 along c, with a root mean square of 1.54.", "The resistivity times λ is 81.7 × 10⁻¹⁶ Ω m² in the ab plane and 35.9 along c, with a harmonic mean of 57.4.", "The mean plasma frequency is 1.29 eV for the majority spin and 0.84 eV for the minority spin, which add in squares. In these sums the two spins have 0.20 and 0.34 states per eV and atom, with root-mean-square velocities of 3.29 and 1.64 × 10⁵ m/s. With one relaxation time, the current's spin polarisation is 40%, in favour of the majority spin."]}, "run_times": {"this_property": ["r²SCAN+rVV10 single point with band energies, 3 runs (9 atoms, 396 k-points, spin-polarised): from 43 s (bands at 36 k-points) to 1.7 min (bands at 320 k-points) on 16 vCPUs (AMD EPYC), summing to 3.2 min.", "BoltzTraP2, band interpolation and Boltzmann transport, 2 runs (9 atoms): 3 s (11 bands, 36 irreducible k-points) and 3 s (13 bands, 80 irreducible k-points) on 4 vCPUs (Intel Xeon).", "Together these used 52 vCPU-minutes."]}}